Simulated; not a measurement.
{"formula": "PbBi2S4", "space_group": "Pnma", "property": "relaxed structure and ground state", "method": {"name": "PBEsol", "program": "dft", "in_general": "The crystal is relaxed with density functional theory in a plane-wave PAW code, using PBEsol, a GGA functional, with spin. DFT starts from a learned potential's guess (PET-MAD or PET-OMat) where that lies near the starting structure, and from the starting structure too where the guess goes far. A few collinear magnetic orders are tried wherever a moment survives, and the relaxation keeps the starting symmetry unless such an order lowers it. All this is at 0 K, for perfectly ordered crystals, without zero-point energy, spin–orbit coupling, a Hubbard U or long-range dispersion forces.", "caveats": ["Spin–orbit coupling, which is left out, may narrow or close this gap. In our tests on 266 insulators with bismuth, pooled over methods from PBE and r²SCAN to hybrids and G₀W₀, it took 0.45 eV off the gap in the median, and up to 1.7."]}, "values": {"volume_Å3_per_atom": 24.37, "density_g_per_cm3": 7.34, "formation_energy_eV_per_atom": -0.444, "band_gap_eV": 0.97, "least_direct_gap_eV": 1.02, "magnetic_order": "none"}, "structure": {"cell": {"a": 11.65, "b": 4.05, "c": 14.459}, "sites": [["Pb", "4c", 0.2488, 0.25, 0.1523], ["Bi", "4c", 0.0668, 0.25, 0.8916], ["Bi", "4c", 0.1019, 0.25, 0.4015], ["S", "4c", 0.0165, 0.25, 0.2145], ["S", "4c", 0.0563, 0.25, 0.5913], ["S", "4c", 0.2642, 0.25, 0.7995], ["S", "4c", 0.3373, 0.25, 0.5134]], "relaxed_in": "PBEsol", "starting_structure": "a measured one from the Crystallography Open Database", "before_relaxation": {"space_group": "Pnma", "cell": {"a": 11.802, "b": 4.076, "c": 14.569}, "sites": [["Pb", "4c", 0.2467, 0.25, 0.1526], ["Bi", "4c", 0.0681, 0.25, 0.8906], ["Bi", "4c", 0.1019, 0.25, 0.4053], ["S", "4c", 0.0174, 0.25, 0.2117], ["S", "4c", 0.0532, 0.25, 0.5931], ["S", "4c", 0.2587, 0.25, 0.7972], ["S", "4c", 0.3356, 0.25, 0.5161]]}}, "measured": ["Measured at an unlisted temperature: a = 11.802 Å, b = 4.076 Å and c = 14.569 Å (Olsen et al., Physics and Chemistry of Minerals, 2007; COD 9010916). The relaxed volume is 2.7% smaller. In the measured cell, the relaxed fractional coordinates put every atom within 0.08 Å of its measured place."], "notes_on_the_results": {"notes": ["Relaxed PbBi₂S₄: space group Pnma, 28 atoms in the primitive cell, 24.37 Å³ per atom, 7.34 g/cm³", "Neighbours: Pb has 7 S at 2.85 to 3.17 Å [1 more S at 3.67 Å]. Bi1 has 6 S at 2.66 to 3.01 Å [BiS₆ octahedron, uneven bonds, angles 87 to 96°]. Bi2 has 7 S at 2.74 to 3.18 Å. S1 has 3 Bi (2 at 2.72 and 1 at 2.88 Å) and 1 Pb at 2.85 Å. S2 has 3 Bi (2 at 2.74 and 1 at 2.80 Å) and 2 Pb at 3.17 Å. S3 has 3 Bi (1 at 2.66 and 2 at 2.95 Å) and 2 Pb at 2.94 Å. S4 has 4 Bi (2 at 2.91, 1 at 3.01 and 1 at 3.18 Å) and 2 Pb at 3.02 Å. The shortest Pb–Bi distance is 3.99 Å.", "DFT ends in this structure both from the starting structure and from a learned potential's guess.", "Formation energy: −0.444 eV per atom, from fcc Pb (space group Fm-3m), rhombohedral Bi (space group R-3m) and orthorhombic S₈ (space group Fddd).", "Magnetism: no moments survive from a start with parallel spins.", "Band gap (PBEsol): 0.97 eV, indirect, from a point near k = (0.22, 0.48, 0) to a point near k = (0.41, 0, 0). The least direct gap is 1.02 eV, at a point near k = (0.39, 0, 0). Spin–orbit coupling, which is left out, may narrow or close this gap. In our tests on 266 insulators with bismuth, pooled over methods from PBE and r²SCAN to hybrids and G₀W₀, it took 0.45 eV off the gap in the median, and up to 1.7. Here k is in the reciprocal axes of the conventional cell."]}, "run_times": {"this_calculation": ["The learned potential PET-MAD, first guess at the structure, which DFT may not use (28 atoms): 10 s on 4 vCPUs (AMD EPYC).", "PBEsol single point, 3 runs (28 atoms): from 76 s (56 k-points) to 80 s (12 k-points, spin-polarised) on 4 vCPUs (Intel Xeon), summing to 3.9 min.", "PBEsol relaxation, 2 runs (28 atoms, 12 k-points): 65 s (8 steps) and 96 s (9 steps) on 4 vCPUs (Intel Xeon).", "PBEsol single point with band energies, 4 runs (28 atoms, 12 k-points): from 7 s (bands at 20 k-points) to 44 s (bands at 36 k-points) on 16 vCPUs, summing to 77 s.", "Together these used 47 vCPU-minutes."]}}